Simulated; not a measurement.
{"formula": "Mn2VO5", "space_group": "C2/c", "property": "a calculation that gave no result", "of": {"calculation": "magnetocrystalline anisotropy", "settings": {"functional": "r2SCAN", "self-consistent": false}}, "method": {"name": "magnetocrystalline anisotropy, for the crystal as relaxed in r²SCAN+U (U = 1.7 eV on Mn and 1 eV on V)", "program": "dft"}, "notes": ["The remaining notes are on the crystal's structure and ground state.", "In our tests on oxides, the gap in r²SCAN with a U missed measured ones by 0.5 eV on average, and was about as often too wide as too narrow.", "r²SCAN+U can choose the wrong magnetic order, or give one to a crystal that really has none."], "structure": {"cell": {"a": 7.706, "b": 8.265, "c": 7.169, "beta": 120.38}, "sites": [["Mn", "4a", 0, 0, 0], ["Mn", "4c", 0.25, 0.25, 0], ["V", "4e", 0, 0.3857, 0.25], ["O", "4e", 0, 0.9052, 0.25], ["O", "8f", 0.0181, 0.2627, 0.072], ["O", "8f", 0.2086, 0.4884, 0.8657]], "relaxed_in": "r²SCAN+U (U = 1.7 eV on Mn and 1 eV on V)", "starting_structure": "a calculated one from the Alexandria database"}, "ground_state": {"method": "r²SCAN+U", "program": "dft", "energy_above_hull_meV_per_atom": 35, "magnetic_order": "antiferromagnetic"}, "notes_on_the_results": {"notes": ["The anisotropy is not settled, since the spins' response to spin–orbit coupling comes out unstable. An unstable response may be the method's fault, or the calculated collinear order may be no minimum."]}, "run_times": {"this_calculation": ["r²SCAN single point with force-theorem magnetic anisotropy, stopped by an error, 3 runs (16 atoms, 75 k-points, spin-polarised): 33 to 92 s each on 16 vCPUs (AMD EPYC), summing to 2.9 min."]}}